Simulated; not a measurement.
{"material": "CoSn₂ on ZnO(000-1)", "family": "contacts to zinc oxide and gallium oxide", "design": {"semiconductor": "ZnO", "face": "(000-1)", "contact": "CoSn2"}, "name": "CoSn₂ on ZnO(000-1)", "semiconductor": "ZnO", "semiconductor_face": "(000-1)", "contact": "CoSn2", "contact_structure": "relaxed from COD 1524261", "contact_space_group": "I4/mcm", "spin": "none, so any magnetic order is left out", "terminating_element": null, "segregated_element": null, "method": "Periodic cells of alternating semiconductor and contact, each with two interfaces and its own orientation of the contact, which takes the strain. The learned potential PET-MAD chose each cell's endings and arrangement. Our DFT code then relaxed all but the semiconductor's middle in r²SCAN (PAW, 480 eV). A barrier joins r²SCAN's Fermi level to the bulk's HSE06 band edges through the electrostatic potential in that middle, with spin–orbit coupling in the valence edge. It is the named face's, and the interface energy is the mean of that face's and the opposite one's. The interface energy is against the bulk semiconductor and the strained contact, whose strain energy is the learned potential's, at the chemical potentials given, which are in the middle of any range that is left free, and against the pure element for any added atoms. That with no reservoir has each cell at the potentials that favour it least, of those that the two crystals allow. A relaxation has settled once its forces are under 0.12 eV/Å and the next step promises under 0.03 eV, or once they are under 0.35 eV/Å and two steps have gained under 0.03 eV.", "check_against_measurements": {"summary": "This method failed its comparison with measurements on such contacts. Against published electron barriers of 28 contacts on ZnO and β-Ga₂O₃, it was 0.57 eV off (root mean square), and 0.28 eV too low on average. The difference between two contacts was 0.75 eV off, which is worse than the 0.25 eV of predicting none, as it makes barriers vary with the metal far more than measured ones do. Compounds and interface energies are unchecked. That comparison came before the search was made to favour stoichiometric faces, and a rerun of most of its cases was still worse than predicting none. The calculated gaps of ZnO and β-Ga₂O₃ are only 2.50 and 4.19 eV, against a measured 3.35 (as quoted in Allen's thesis, University of Canterbury, 2008) and 4.88 (as quoted by Mock et al., Physical Review B 96, 245205, 2017), so hole barriers are probably too low. So these values are this method's, and aren't known to be a real contact's.", "properties": {}}, "notes": ["with one cell, the barrier is that of the arrangement found, and another search could give a different one", "on this polar face the barrier is rough, as the potential's slope in the semiconductor's middle is followed in a straight line to the face", "every interface is clean and at 0 K; the search lets the outer 3 to 4 Å of each crystal mix, which for a reactive metal can take up most or all of the contact, as that may be only 11 Å thick", "the search is short and can miss the lowest arrangement, and the barriers have no image lowering or band bending", "the k-mesh is shifted to leave out the zone's centre, so states at a band's very edge aren't sampled; a negative barrier means that the Fermi level lies in the band, and its size is rough", "VASP supplied the band edges' small steps from the k-mesh to the true extrema, and the spin–orbit shift", "in choosing the cells, any more or less O than a stoichiometric face has was priced at whichever end of the semiconductor's range of chemical potentials favours it least", "the search could add or remove outer atoms, so the element that meets the contact needn't be the one that usually ends this face"], "caution": "Some of these results are doubtful; see the notes after them.", "electron_barrier_eV": 0.22, "hole_barrier_eV": 2.28, "hse06_band_gap_eV": 2.5, "interface_energy_J_per_m2": 0.79, "interface_energy_with_no_reservoir_J_per_m2": 0.79, "values_are": "means over the cells", "cells_without_a_result": 0, "barrier_standard_error_eV": 0.27, "barrier_standard_error_is": "from the 0.27 eV by which such a contact's cells usually scatter", "chemical_potentials_against_the_elements_eV": {"Zn": -1.64, "O": -1.64, "Co": 0.03, "Sn": 0.03}, "cells": [{"contact_face": "(100)", "contact_strains_percent": [3.3, 2.7], "area_angstrom2": 36.3, "formula": "Co8O36Sn20Zn36", "electron_barrier_eV": 0.22, "hole_barrier_eV": 2.28, "interface_energy_J_per_m2": 0.79, "rough_electron_barrier_at_the_opposite_face_eV": -0.15, "k_mesh": [6, 4, 1], "largest_force_eV_per_angstrom": 0.031, "relaxation_settled": true, "thickest_mixed_layer_angstrom": 0.0, "contact_atoms": 28, "contact_atoms_over_3.6_angstrom_from_the_semiconductors": 20, "structure_from_the_learned_potential": {"lattice_angstrom": [[4.858, 2.805, 0.0], [-3.239, 5.61, 0.0], [1.758, 0.511, 39.076]], "species": ["Sn", "Sn", "Co", "Co", "Sn", "Sn", "Sn", "Sn", "Zn", "Zn", "Zn", "Zn", "O", "O", "O", "O", "Zn", "Zn", "Zn", "Zn", "O", "O", "O", "O", "Zn", "Zn", "Zn", "Zn", "O", "O", "O", "O", "Zn", "Zn", "Zn", "Zn", "O", "O", "O", "O", "Zn", "Zn", "Zn", "Zn", "O", "O", "O", "O", "Zn", "Zn", "Zn", "Zn", "O", "O", "O", "O", "Zn", "Zn", "Zn", "Zn", "O", "O", "O", "O", "Zn", "Zn", "Zn", "Zn", "O", "O", "O", "O", "Zn", "Zn", "Zn", "Zn", "O", "O", "O", "O", "Sn", "Sn", "Sn", "Sn", "Co", "Co", "Sn", "Sn", "Sn", "Sn", "Co", "Co", "Sn", "Sn", "Sn", "Sn", "Co", "Co", "Sn", "Sn"], "cartesian_positions_angstrom": [[0.753, 4.446, -16.097], [-0.629, 1.225, -16.1], [-1.545, 5.64, -15.184], [0.879, 7.054, -15.185], [1.865, 2.531, -13.857], [-1.738, 3.156, -13.857], [0.004, 0.168, -13.228], [0.145, 5.53, -13.227], [0.02, 5.604, -10.615], [-0.002, 0.031, -10.612], [3.228, 5.648, -10.867], [1.639, 2.791, -10.858], [1.654, 6.559, -10.071], [3.193, 3.792, -10.156], [-1.597, 6.579, -10.071], [0.013, 3.686, -10.155], [1.636, 6.549, -8.071], [-1.612, 6.564, -8.07], [3.218, 3.765, -8.14], [0.005, 3.718, -8.14], [1.626, 2.823, -7.508], [3.252, 5.615, -7.508], [0.006, 5.595, -7.533], [1.604, 8.436, -7.533], [-1.615, 2.807, -5.512], [0.002, 5.606, -5.526], [-0.005, 0.007, -5.527], [1.621, 2.812, -5.514], [1.618, 6.55, -4.925], [1.621, 0.937, -4.925], [3.24, 3.744, -4.914], [0.002, 3.743, -4.914], [1.619, 6.545, -2.929], [1.619, 0.935, -2.929], [3.239, 3.74, -2.929], [0.0, 3.74, -2.929], [-1.619, 2.805, -2.296], [0.0, 5.61, -2.296], [0.0, 0.0, -2.296], [1.619, 2.805, -2.296], [-1.619, 2.805, -0.316], [0.0, 5.61, -0.316], [0.0, 0.0, -0.316], [1.619, 2.805, -0.316], [1.619, 6.545, 0.316], [1.619, 0.935, 0.316], [3.239, 3.74, 0.316], [0.0, 3.74, 0.316], [1.619, 6.545, 2.296], [1.619, 0.935, 2.296], [3.239, 3.74, 2.296], [0.0, 3.74, 2.296], [-1.619, 2.805, 2.929], [0.0, 5.61, 2.929], [0.0, 0.0, 2.929], [1.619, 2.805, 2.929], [-1.62, 2.8, 4.901], [0.004, 5.602, 4.897], [-0.002, -0.013, 4.899], [1.616, 2.803, 4.897], [1.619, 6.536, 5.552], [1.62, 0.93, 5.529], [3.239, 3.732, 5.537], [-0.0, 3.736, 5.548], [1.624, 0.925, 7.486], [3.247, 3.727, 7.501], [-0.007, 3.737, 7.516], [1.615, 6.522, 7.524], [0.011, -0.006, 8.14], [-1.613, 2.783, 8.152], [-0.017, 5.601, 8.178], [1.621, 2.794, 8.152], [-3.162, 5.545, 10.094], [1.616, 2.766, 10.096], [3.185, 5.586, 10.12], [0.005, 5.668, 10.151], [1.626, 6.526, 10.721], [3.252, 3.701, 10.752], [-0.004, 3.72, 10.747], [1.599, 0.954, 10.879], [3.561, 3.103, 12.783], [-0.099, 3.87, 12.866], [-1.639, 6.517, 13.195], [1.984, 5.864, 13.663], [-0.584, 1.954, 14.65], [1.794, 3.338, 14.672], [0.88, 7.777, 15.769], [-0.474, 4.517, 15.85], [2.503, 4.971, 16.745], [1.152, 1.691, 16.697], [-2.233, 4.751, 17.808], [0.208, 6.161, 17.812], [0.068, 3.575, 18.838], [3.578, 3.106, 18.841], [-1.555, 6.385, 19.85], [1.954, 5.917, 19.857], [1.82, 3.345, 20.897], [-0.61, 1.944, 20.897], [0.872, 7.796, 21.927], [-0.469, 4.508, 21.925]]}, "structure_relaxed_in_r2scan": {"lattice_angstrom": [[4.858, 2.805, 0.0], [-3.239, 5.61, 0.0], [1.695, 0.619, 39.032]], "species": ["Sn", "Sn", "Co", "Co", "Sn", "Sn", "Sn", "Sn", "Zn", "Zn", "Zn", "Zn", "O", "O", "O", "O", "Zn", "Zn", "Zn", "Zn", "O", "O", "O", "O", "Zn", "Zn", "Zn", "Zn", "O", "O", "O", "O", "Zn", "Zn", "Zn", "Zn", "O", "O", "O", "O", "Zn", "Zn", "Zn", "Zn", "O", "O", "O", "O", "Zn", "Zn", "Zn", "Zn", "O", "O", "O", "O", "Zn", "Zn", "Zn", "Zn", "O", "O", "O", "O", "Zn", "Zn", "Zn", "Zn", "O", "O", "O", "O", "Zn", "Zn", "Zn", "Zn", "O", "O", "O", "O", "Sn", "Sn", "Sn", "Sn", "Co", "Co", "Sn", "Sn", "Sn", "Sn", "Co", "Co", "Sn", "Sn", "Sn", "Sn", "Co", "Co", "Sn", "Sn"], "cartesian_positions_angstrom": [[0.75, 4.443, -16.086], [-0.635, 1.234, -16.086], [-1.567, 5.647, -15.185], [0.868, 7.041, -15.185], [1.838, 2.547, -13.853], [-1.737, 3.131, -13.852], [0.017, 0.1, -13.227], [0.091, 5.581, -13.226], [0.027, 5.602, -10.631], [0.002, 0.036, -10.632], [3.224, 5.664, -10.92], [1.653, 2.774, -10.92], [1.657, 6.561, -10.063], [3.191, 3.803, -10.172], [-1.592, 6.579, -10.064], [0.026, 3.676, -10.171], [1.638, 6.547, -8.09], [-1.612, 6.566, -8.091], [3.213, 3.769, -8.182], [0.008, 3.709, -8.182], [1.628, 2.826, -7.499], [3.257, 5.613, -7.499], [0.005, 5.585, -7.528], [1.597, 8.438, -7.528], [-1.612, 2.808, -5.524], [0.002, 5.604, -5.54], [-0.006, 0.009, -5.54], [1.623, 2.813, -5.524], [1.619, 6.55, -4.916], [1.622, 0.935, -4.916], [3.242, 3.745, -4.901], [0.004, 3.743, -4.901], [1.619, 6.545, -2.929], [1.619, 0.935, -2.929], [3.239, 3.74, -2.929], [0.0, 3.74, -2.929], [-1.619, 2.805, -2.296], [0.0, 5.61, -2.296], [0.0, 0.0, -2.296], [1.619, 2.805, -2.296], [-1.619, 2.805, -0.316], [0.0, 5.61, -0.316], [0.0, 0.0, -0.316], [1.619, 2.805, -0.316], [1.619, 6.545, 0.316], [1.619, 0.935, 0.316], [3.239, 3.74, 0.316], [0.0, 3.74, 0.316], [1.619, 6.545, 2.296], [1.619, 0.935, 2.296], [3.239, 3.74, 2.296], [0.0, 3.74, 2.296], [-1.619, 2.805, 2.929], [0.0, 5.61, 2.929], [0.0, 0.0, 2.929], [1.619, 2.805, 2.929], [-1.606, 2.782, 4.912], [0.017, 5.587, 4.907], [0.014, -0.031, 4.906], [1.63, 2.784, 4.906], [1.633, 6.518, 5.546], [1.633, 0.911, 5.523], [3.255, 3.712, 5.525], [0.014, 3.719, 5.536], [1.644, 0.886, 7.496], [3.279, 3.681, 7.501], [0.025, 3.706, 7.518], [1.638, 6.488, 7.533], [0.035, -0.048, 8.144], [-1.584, 2.742, 8.117], [0.009, 5.566, 8.158], [1.65, 2.759, 8.125], [-3.109, 5.49, 10.123], [1.655, 2.69, 10.083], [3.23, 5.529, 10.089], [0.022, 5.626, 10.157], [1.671, 6.451, 10.7], [3.284, 3.652, 10.732], [0.038, 3.658, 10.698], [1.638, 0.9, 10.839], [3.552, 3.127, 12.784], [-0.145, 3.924, 12.804], [-1.684, 6.585, 13.458], [1.912, 5.972, 13.645], [-0.677, 2.07, 14.658], [1.724, 3.457, 14.65], [0.804, 7.897, 15.778], [-0.571, 4.669, 15.784], [2.424, 5.093, 16.74], [1.064, 1.841, 16.73], [-2.305, 4.872, 17.777], [0.127, 6.272, 17.775], [-0.005, 3.696, 18.842], [3.51, 3.216, 18.848], [-1.621, 6.495, 19.824], [1.887, 6.028, 19.823], [1.752, 3.46, 20.899], [-0.677, 2.056, 20.9], [0.802, 7.911, 21.9], [-0.535, 4.616, 21.897]]}}], "notes_on_the_results": {"notes": ["at electron barriers under 0.37 eV the Fermi level is inside r²SCAN's own conduction band, whose electrons may hold the barrier up"]}, "run_times": ["structure search with the learned potential PET-MAD (100 atoms): 432 s on 16 vCPUs (AMD EPYC).", "r²SCAN relaxation in our DFT code (100 atoms): 92 s on 16 vCPUs (AMD EPYC).", "r²SCAN single point in our DFT code (100 atoms): 318 s on 16 vCPUs (AMD EPYC)."]}